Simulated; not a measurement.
{"formula": "C12H12Cl4CuN2", "space_group": "P-1", "property": "Bader charges", "method": {"name": "r²SCAN+rVV10, with Bader's analysis of the density", "program": "our DFT code", "known_error": "In our tests on over 100 crystals, our DFT code's and VASP's mean charges of an element differed by 0.01 e in the median, and by about 0.3 e at most, in perchlorates, where our DFT code's match a calculation with all the electrons."}, "notes": ["Sites are numbered by element in the order of the structure's list, and are given only where an element's atoms differ by 0.05 e or more.", "A Bader charge is not an oxidation state: in a salt it's usually smaller, and in an alloy it also counts how the atoms share the space.", "Our own script averages the atoms' charges, and gives any maximum of the density on a bond between two like atoms of a non-metal or metalloid to those atoms.", "The remaining notes are on the crystal's structure and ground state.", "r²SCAN binds monovalent Cu in halides too weakly against divalent Cu and the metal, by 0.3 to 0.5 eV for each Cu atom in our tests against measurement. So it makes the real CuCl, CuBr and CuI unstable, and halides with less Cu too stable.", "Without a U, the gap in r²SCAN+rVV10 of a compound with moments on an open d shell can be several times too narrow.", "r²SCAN+rVV10 can choose the wrong magnetic order, or give one to a crystal that really has none."], "structure": {"cell": {"a": 6.703, "b": 7.12, "c": 8.047, "alpha": 70.63, "beta": 73.48, "gamma": 78.43}, "sites": [["N", "2i", 0.2149, 0.5368, 0.7279], ["H", "2i", 0.1251, 0.7196, 0.4947], ["H", "2i", 0.1587, 0.6491, 0.7896], ["H", "2i", 0.2593, 0.4561, 0.3352], ["H", "2i", 0.3136, 0.3517, 0.9547], ["H", "2i", 0.4261, 0.1352, 0.3299], ["H", "2i", 0.4601, 0.0733, 0.8167], ["Cu", "1a", 0, 0, 0], ["C", "2i", 0.1967, 0.5719, 0.5582], ["C", "2i", 0.272, 0.4245, 0.4734], ["C", "2i", 0.3055, 0.3624, 0.8198], ["C", "2i", 0.3679, 0.2391, 0.5633], ["C", "2i", 0.3836, 0.2103, 0.7409], ["C", "2i", 0.4498, 0.0908, 0.4663], ["Cl", "2i", 0.0755, 0.0576, 0.2372], ["Cl", "2i", 0.2404, 0.723, 0.0262]], "relaxed_in": "r²SCAN+rVV10", "starting_structure": "a measured one from the Crystallography Open Database"}, "values": {"mean_charges_e": {"N": -1.37, "H": 0.2, "Cu": 0.96, "C": 0.16, "Cl": -0.65}, "charges_of_unlike_sites_e": {"H1": 0.17, "H2": 0.52, "H3": 0.13, "H4": 0.16, "H5": 0.09, "H6": 0.13, "C1": 0.47, "C2": 0.01, "C3": 0.49, "C4": 0.01, "C5": 0.01, "C6": -0.01}, "mean_basin_volumes_Å3": {"N": 13.2, "H": 5.1, "Cu": 12.3, "C": 9.9, "Cl": 31.5}}, "ground_state": {"method": "r²SCAN+rVV10", "program": "our DFT code", "energy_above_hull_meV_per_atom": 183, "magnetic_order": "antiferromagnetic"}, "run_times": {"this_property": ["Our DFT code, r²SCAN+rVV10 single point with Bader charges (62 atoms, 72 k-points, spin-polarised): 2.3 min on 16 vCPUs (AMD EPYC)."]}}